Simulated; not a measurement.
{"formula": "K2Na2US4", "space_group": "C2/m", "property": "effective masses", "method": {"name": "r²SCAN+rVV10 without spin–orbit coupling or phonons, as the bare bands' conductivity masses, averaged over each edge's carriers at 300 K", "program": "The DFT code and BoltzTraP2 26.3.1"}, "notes": ["A carrier's mass is the harmonic mean over directions.", "The distance to the next band is the least at one k-point, among the states within 0.1 eV of the edge.", "The masses are averaged over magnetic domains.", "The moments are held in their order, which a real crystal may have lost at 300 K. Another order, even of nearly the same energy, can halve or double a heavy mass.", "Values are capped at 50 mₑ. A heavier mass is only rough, and the interpolation's noise can make it far too light.", "In reality an actinide's 5f bands are much changed by spin–orbit coupling and by correlation, which are left out, so the figures for any edge that is made of them are only a rough guide.", "The remaining notes are on the crystal's structure and ground state.", "A partly filled 5f shell has several states in r²SCAN, and a calculation can end in one that is up to 0.1 eV per atom above the lowest, with another gap and another ranking of the magnetic orders.", "The ground state's moments on uranium are the spins alone, without the orbital moments that spin–orbit coupling brings. The real moments on uranium, and their order, may be quite different, or they may vanish.", "r²SCAN puts the filled 5f levels of uranium too high and the empty ones too low, so the real gap may be much wider than r²SCAN's.", "With spin–orbit coupling a gap in r²SCAN+rVV10 is usually too narrow, so it needn't be nearer the real one than the gap without.", "r²SCAN+rVV10 can choose the wrong magnetic order, or give one to a crystal that really has none."], "caution": "Some of these results are doubtful; see the notes after them.", "values": {"electron_mass_mₑ": 5.8, "electron_masses_by_direction_mₑ": {"at 18° from the normal to the bc plane": 2.8, "along b": 12, "at 18° from c": 14}, "electron_density_of_states_mass_mₑ": 5.7, "effective_density_of_conduction_states_at_300_K_per_cm3": 3.4e+20, "distance_to_the_next_conduction_band_of_its_spin_eV": 0.07, "hole_mass_mₑ": "over 50", "hole_masses_by_direction_mₑ": {"along b": 39, "at 4° from a": "over 50", "at 4° from the normal to the ab plane": "over 50"}, "hole_density_of_states_mass_mₑ": 17, "effective_density_of_valence_states_at_300_K_per_cm3": 1.8e+21, "distance_to_the_next_valence_band_of_its_spin_eV": 0.04}, "structure": {"cell": {"a": 14.652, "b": 4.244, "c": 10.409, "beta": 127.19}, "sites": [["K", "4i", 0.1774, 0, 0.7954], ["Na", "4i", 0.3523, 0, 0.6188], ["U", "2a", 0, 0, 0], ["S", "4i", 0.2094, 0, 0.2859], ["S", "4i", 0.4331, 0, 0.102]], "relaxed_in": "r²SCAN+rVV10", "starting_structure": "a calculated one from the Alexandria database"}, "ground_state": {"method": "r²SCAN+rVV10", "program": "dft", "energy_above_hull_meV_per_atom": 56, "magnetic_order": "antiferromagnetic"}, "notes_on_the_results": {"notes": ["Holes: 38.9 mₑ along b, 88 at 4° from a and 250 at 4° from the normal to the ab plane, with a harmonic mean of 73. Their density-of-states mass, with all bands and valleys, is 17.4 mₑ. At the edge's own wavevector, the next band of its spin lies 0.08 eV lower. Among the states within 0.1 eV of the edge, that vertical distance falls to about 0.04 eV.", "The gap of these bands, 1.01 eV, is well under HSE06's, 2.87, so their edges may be other states than the real ones, or have other shapes.", "The magnetic cell is twice as large as the crystal's primitive cell. That folds the bands, so the next band can be the same one, brought from another wavevector."], "on_the_method": {"known_error": "We have no test on magnets or on bands as narrow as its electrons' and holes', whose masses depend strongly on the functional, and whose real carriers often hop as small polarons."}}, "run_times": {"this_property": ["r²SCAN+rVV10 single point with band energies, 4 runs (18 atoms, 96 k-points, spin-polarised): from 43 s (bands at 61 k-points) to 2.1 min (bands at 320 k-points) on 16 vCPUs, summing to 5.6 min.", "BoltzTraP2, band interpolation and Boltzmann transport (18 atoms, 10 bands, 327 irreducible k-points): 3 s on 4 vCPUs (AMD EPYC).", "Together these used 90 vCPU-minutes."]}}